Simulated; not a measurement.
{"formula": "IrAs2", "space_group": "P2_1/c", "property": "Seebeck coefficient against doping and temperature", "of": {"carriers": "holes"}, "method": {"name": "Boltzmann equation at a constant relaxation time, on r²SCAN's bands with spin–orbit coupling", "program": "The DFT code and BoltzTraP2 26.3.1", "known_error": "In our tests on 18 doped crystals with gaps under 1 eV in r²SCAN, it missed 76 measured coefficients by 24 μV/K in the median, and nine in ten by under 100."}, "notes": ["BoltzTraP2 interpolated the bands from 571 k-points that symmetry leaves distinct, and misses further points near the edges by about 1 meV.", "Each mass is that of one parabolic band with as many holes and the same conductivity or Seebeck coefficient. Those are of the holes alone, and count the undoped crystal's own among them.", "The values without an axis are for grains of all orientations side by side. In so low a symmetry the axes are the conductivity's principal ones, which are found anew at each doping and temperature.", "While one sign of carrier conducts, the coefficient depends on how the relaxation time changes with energy, and not on its length. The second set of values has scattering in proportion to the density of states, which in doped crystals missed measurements by more, nearly always falling short, and sometimes had the wrong sign.", "Doping only moves the Fermi level in the static crystal's bands, which is crude at 10²¹ per cm³. Phonon drag and polarons are left out, and whether the crystal can be so doped or so heated isn't calculated."], "caution": "Some of these results are doubtful; see the notes after them.", "values": {"net_doping_per_cm3": [1e+18, 1e+19, 1e+20, 1e+21], "seebeck_coefficient_microvolt_per_K": {"300 K": [505, 313, 160, 76], "600 K": [659, 463, 278, 128], "900 K": [466, 528, 341, 165]}, "seebeck_coefficient_with_scattering_by_density_of_states_microvolt_per_K": {"300 K": [401, 212, 65, 27], "600 K": [527, 332, 152, 46], "900 K": [385, 407, 224, 78]}, "seebeck_coefficient_by_axis_microvolt_per_K": {"best conducting": {"300 K": [481, 291, 145, 72], "600 K": [642, 447, 266, 124], "900 K": [439, 520, 335, 162]}, "second": {"300 K": [525, 337, 169, 80], "600 K": [678, 481, 293, 135], "900 K": [485, 539, 351, 169]}, "third": {"300 K": [531, 333, 176, 75], "600 K": [664, 467, 278, 126], "900 K": [482, 527, 339, 164]}}, "conductivity_over_relaxation_time_1e18_per_ohm_m_s": {"300 K": [0.053, 0.53, 5.1, 42], "600 K": [0.046, 0.46, 4.4, 38], "900 K": [0.072, 0.39, 3.7, 33]}, "conductivity_over_relaxation_time_by_axis_1e18_per_ohm_m_s": {"best conducting": {"300 K": [0.08, 0.78, 6.8, 49], "600 K": [0.058, 0.58, 5.5, 44], "900 K": [0.087, 0.46, 4.4, 38]}, "second": {"300 K": [0.04, 0.4, 4.3, 41], "600 K": [0.041, 0.41, 4.1, 37], "900 K": [0.068, 0.37, 3.6, 33]}, "third": {"300 K": [0.039, 0.4, 4.3, 36], "600 K": [0.039, 0.39, 3.8, 32], "900 K": [0.061, 0.33, 3.2, 27]}}, "undoped_seebeck_coefficient_microvolt_per_K": {"600 K": 381, "900 K": 253}, "undoped_seebeck_coefficient_with_scattering_by_density_of_states_microvolt_per_K": {"600 K": 367, "900 K": 218}, "undoped_seebeck_coefficient_by_axis_microvolt_per_K": {"best conducting": {"600 K": 326, "900 K": 203}, "second": {"600 K": 380, "900 K": 278}, "third": {"600 K": 470, "900 K": 300}}, "undoped_conductivity_over_relaxation_time_1e18_per_ohm_m_s": {"600 K": 0.0015, "900 K": 0.055}, "undoped_conductivity_over_relaxation_time_by_axis_1e18_per_ohm_m_s": {"best conducting": {"600 K": 0.002, "900 K": 0.068}, "second": {"600 K": 0.0014, "900 K": 0.052}, "third": {"600 K": 0.0012, "900 K": 0.046}}, "undoped_carriers_of_each_sign_per_cm3": {"600 K": 2.3e+16, "900 K": 9.8e+17}, "fermi_level_below_the_valence_band_top_eV": {"300 K": [-0.07, -0.01, 0.07, 0.21], "600 K": [-0.23, -0.11, 0.02, 0.19], "900 K": [-0.39, -0.25, -0.07, 0.15]}, "conductivity_mass_in_electron_masses": {"300 K": [0.53, 0.53, 0.55, 0.67], "600 K": [0.61, 0.62, 0.63, 0.75], "900 K": [0.74, 0.74, 0.75, 0.87]}, "seebeck_mass_in_electron_masses": {"300 K": [1.1, 1.1, 1.5, 2.6], "600 K": [1.8, 1.8, 2.0, 2.5], "900 K": [2.1, 2.1, 2.2, 2.3]}, "highest_power_factor_over_relaxation_time_1e10_W_per_m_K2_s": {"300 K": 25, "600 K": 62, "900 K": 89}, "doping_at_that_power_factor_per_cm3": {"300 K": 7e+20, "600 K": 8e+20, "900 K": 1e+21}, "seebeck_coefficient_at_that_power_factor_microvolt_per_K": {"300 K": 92, "600 K": 140, "900 K": 165}, "with_a_coefficient_of_at_least_100_microvolt_per_K": {"highest_power_factor_over_relaxation_time_1e10_W_per_m_K2_s": {"300 K": 25}, "doping_at_that_power_factor_per_cm3": {"300 K": 5e+20}, "seebeck_coefficient_at_that_power_factor_microvolt_per_K": {"300 K": 101}}, "gap_of_these_bands_eV": 0.87}, "structure": {"cell": {"a": 6.09, "b": 6.097, "c": 6.189, "beta": 112.89}, "sites": [["Ir", "4e", 0.2275, 0.0004, 0.2085], ["As", "4e", 0.1616, 0.1291, 0.8161], ["As", "4e", 0.3456, 0.6256, 0.1265]], "relaxed_in": "r²SCAN", "starting_structure": "a measured one from the Crystallography Open Database"}, "ground_state": {"method": "r²SCAN", "program": "dft", "energy_above_hull_meV_per_atom": 0, "magnetic_order": "none"}, "notes_on_the_results": {"notes": ["The undoped crystal's own electrons and holes change the coefficient by 10 μV/K or more up to 10¹⁸ per cm³ at 900 K, and the second set's often at heavier doping and lower temperature too. Those values hang on the gap, and on giving electrons and holes the same relaxation time. r²SCAN usually makes a gap too narrow. HSE06 gives these bands a gap of 1.28 eV.", "The bands have a gap of 0.87 eV, against a gap of 0.91 eV without spin–orbit coupling.", "Within 0.3 eV of their top, the valence bands have maxima at the zone-boundary point k = (0.5, 0, 0) (one valley), at a point near k = (0.38, 0.5, −0.56) (2 valleys, 0.03 eV lower), at the zone-boundary point k = (0, 0.5, 0.5) (one valley, 0.12 eV lower), at a point near k = (0.4, 0.5, −0.56) (2 valleys, 0.12 eV lower) and further off at other points. Here k is in the reciprocal axes of the conventional cell. Valleys with a barrier of under 15 meV between them count as one.", "The undoped values hang on the gap, and the coefficient above all on the assumption that electrons and holes have the same relaxation time. At 600 K they hold only for a perfect crystal, since a real one's defects can outnumber so few carriers. At 300 K the gap is too wide for the sums to give them.", "The highest power factor is sought among the dopings of 10¹⁷ to 10²¹ per cm³ that give the coefficient the carriers' own sign, and leave the Fermi level within 0.5 eV of the gap. At 900 K it is still rising at one of those limits. At 300 K its coefficient is under 100 μV/K in size, so the carriers' own conduction of heat would leave a poor thermoelectric.", "The remaining notes are on the crystal's structure and ground state.", "At its size, the gap in r²SCAN is typically 20 to 40% too narrow, by our tests, and can be under half the real one."]}, "run_times": {"this_property": ["r²SCAN+SOC single point with band energies, 5 runs (12 atoms, 96 k-points): from 37 s (bands at 129 k-points) to 65 s (bands at 147 k-points) on 16 vCPUs (AMD EPYC), summing to 4.1 min.", "BoltzTraP2, band interpolation and Boltzmann transport (12 atoms, 9 bands, 571 irreducible k-points): 4 s on 4 vCPUs (AMD EPYC).", "BoltzTraP2, band interpolation and search for valleys (12 atoms, 9 bands, 571 irreducible k-points): 3 s on 4 vCPUs (AMD EPYC).", "Together these used 66 vCPU-minutes."]}}